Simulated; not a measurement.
{"material": "amorphous Hf₅₈Al₁₆La₁₃Ti₁₃ oxide", "family": "amorphous high-κ oxides", "design": {"base": "Hf", "second": "Al", "second_percent": 16, "third": "Ti", "third_percent": 13, "fourth": "La", "fourth_percent": 13, "nitrogen": 0}, "nominal_atomic_percent": {"Al": 5.6, "Hf": 20.32, "La": 4.55, "O": 64.97, "Ti": 4.55}, "method": "One cell of this glass, which learned potentials quenched from the melt and DFT then relaxed. One cell's values scatter about the glass's. Springs kept the hot anions from pairing. So fast a quench leaves more disorder than a real glass has, and the composition may really crystallise or unmix. VASP then calculated the cells in r²SCAN+rVV10 at one k-point, without spin. A cell counts as relaxed if no force is over 0.15 eV/Å. A learned potential proposes how the ions follow a strain or a field, and directions in which it slides are pinned. That can leave one cell's modulus a fifth too high. The moduli are Voigt's averages, an upper bound. Neighbours are counted within 1.32 times the cation's usual distance to its three nearest anions, and their means are over the cations. The mean bond length averages each kind of bond's median. The formation energy is from the elements' crystals and molecules, whose runs had their own cutoff and k-meshes, with no correction. The electrons' responses are plain r²SCAN's. The spectrum is of independent electrons on a finer mesh, with the empty bands raised by HSE06's shift. Tauc's line is fitted where α is 30,000 to 200,000 per cm, and no gap is given where it ends well below the cells' lowest transitions. The index is at 633 nm, from ε∞ in a finite field, with that spectrum's dispersion.", "check_against_measurements": {"summary": "Against measurements on dense films and bulk glasses of oxides and oxynitrides, this method's mean error, and its root-mean-square error in a change, were: density 1% low and 5% (45 cases); Young's modulus 18% low and 21% (29 cases); index 1% high and 3% (34 cases); dielectric constant κ 3% low and 37% (76 cases); Tauc gap 13% low and 23% (31 cases, and 1 with no value). Over amorphous materials of all sorts, they were 1% high and 2% for 50 bond lengths, and 1% high and 13% for 53 coordination numbers. No formation energy or thermal conductivity was compared.", "properties": {"density": {"bar": "met", "least_change_taken_as_resolved": "12%"}, "Young's modulus": {"bar": "missed, with an error in a change of 21% (23% among films), against a bar of 11% and 64% for predicting no change", "least_change_taken_as_resolved": "26%"}, "refractive index": {"bar": "missed, with an error in a change of 4.1% among films, against a bar of 3.5% and 19% for predicting no change", "least_change_taken_as_resolved": "7%"}, "dielectric constant κ": {"bar": "missed, with an error in a change of 37% (45% among films), against a bar of 15% and 90% for predicting no change", "least_change_taken_as_resolved": "57%"}, "Tauc gap": {"bar": "missed, with an error in a change of 23%, against a bar of 9% and 39% for predicting no change", "least_change_taken_as_resolved": "26%"}, "mean bond length": {"bar": "missed, with an error in a change of 2.7% among films, against a bar of 2% and 22% for predicting no change", "least_change_taken_as_resolved": "4%"}, "mean coordination number": {"bar": "missed, with an error in a change of 13% (15% among films), against a bar of 10% and 69% for predicting no change", "least_change_taken_as_resolved": "17%"}}}, "atoms_in_the_cell": {"Al": 5, "Hf": 20, "La": 5, "O": 63, "Ti": 4}, "density_g_per_cm3": 7.602, "youngs_modulus_gpa": 130.53, "mean_coordination": 6.118, "mean_bond_length_angstrom": 2.109, "formation_energy_ev_per_atom": -3.627, "static_dielectric_constant": 19.746, "refractive_index": 2.065, "tauc_gap_ev": 4.093, "bulk_modulus_gpa": 120.425, "shear_modulus_gpa": 49.467, "electronic_dielectric_constant": 4.133, "hse06_gap_between_levels_at_gamma_ev": 3.904, "failures": [], "structure_from_the_learned_potential": {"cubic_cell_side_angstrom": 10.724, "positions_angstrom": {"Al": [[0.757, 2.889, 2.149], [7.853, 8.274, 10.235], [5.838, 2.483, 8.577], [2.029, 4.746, 3.554], [3.366, 8.874, 0.104]], "Hf": [[4.612, 1.741, 5.327], [1.153, 6.31, 5.974], [0.3, 8.07, 10.586], [9.332, 2.606, 7.64], [0.869, 0.574, 0.092], [4.034, 5.177, 8.369], [2.668, 5.951, 0.799], [1.311, 2.716, 5.629], [9.02, 2.321, 4.441], [8.429, 7.264, 5.455], [9.852, 10.042, 8.239], [10.222, 10.118, 5.27], [6.249, 5.165, 10.648], [6.591, 0.579, 2.946], [6.661, 4.679, 6.32], [4.709, 7.724, 5.733], [8.543, 2.232, 10.723], [9.113, 5.978, 8.791], [3.498, 2.636, 10.392], [9.108, 9.186, 2.458]], "La": [[2.242, 8.291, 3.305], [9.829, 5.706, 2.204], [5.638, 4.229, 3.035], [6.746, 10.232, 6.874], [2.803, 10.457, 7.833]], "O": [[4.025, 3.192, 8.507], [2.288, 7.649, 10.133], [8.634, 0.213, 3.826], [10.436, 7.643, 5.709], [9.946, 1.077, 9.341], [4.529, 9.299, 6.854], [2.967, 10.564, 3.747], [10.109, 3.381, 5.853], [9.161, 0.777, 6.804], [2.353, 4.408, 10.071], [9.919, 3.407, 3.056], [4.451, 6.057, 10.073], [7.273, 2.459, 3.4], [5.156, 3.653, 5.302], [2.813, 1.463, 6.136], [7.465, 0.804, 0.927], [3.921, 7.791, 1.373], [4.755, 7.939, 3.745], [9.435, 8.136, 9.098], [3.4, 5.496, 2.705], [10.595, 5.625, 7.468], [2.24, 1.9, 1.309], [4.413, 9.754, 9.735], [2.183, 4.543, 5.417], [2.299, 1.241, 9.537], [5.04, 10.586, 1.611], [4.993, 6.007, 6.795], [10.436, 2.087, 0.906], [6.185, 4.337, 8.595], [8.808, 9.157, 6.541], [1.234, 4.567, 1.737], [0.842, 9.701, 9.391], [1.808, 2.945, 3.619], [8.059, 6.018, 7.065], [4.795, 3.863, 0.738], [10.359, 9.855, 0.918], [5.245, 1.521, 10.018], [7.466, 9.854, 9.308], [0.123, 1.242, 4.73], [0.825, 6.018, 3.945], [0.663, 10.09, 6.885], [7.236, 5.516, 4.643], [4.666, 1.893, 3.148], [2.216, 5.69, 7.81], [9.007, 7.795, 0.882], [2.402, 10.059, 1.05], [7.609, 2.125, 8.902], [2.642, 7.595, 5.583], [8.903, 7.449, 3.495], [9.498, 3.991, 9.194], [0.095, 9.331, 3.554], [5.455, 1.478, 7.16], [6.359, 8.676, 0.431], [7.773, 3.023, 6.282], [1.078, 7.169, 1.547], [6.285, 6.247, 1.73], [7.043, 9.242, 2.757], [0.04, 6.025, 10.077], [7.429, 6.585, 9.779], [7.706, 3.933, 0.651], [0.845, 3.053, 7.819], [6.671, 8.158, 5.693], [5.882, 0.276, 4.81]], "Ti": [[3.429, 0.648, 2.319], [5.714, 7.954, 2.138], [5.966, 10.462, 10.525], [0.912, 4.625, 8.737]]}}, "structure_relaxed_by_dft": {"cubic_cell_side_angstrom": 10.694, "positions_angstrom": {"Al": [[0.759, 2.875, 2.157], [7.835, 8.251, 10.197], [5.814, 2.47, 8.557], [2.041, 4.725, 3.563], [3.357, 8.838, 0.097]], "Hf": [[4.587, 1.734, 5.3], [1.16, 6.3, 5.968], [0.31, 8.041, 10.549], [9.302, 2.587, 7.626], [0.863, 0.581, 0.082], [4.008, 5.157, 8.314], [2.703, 5.912, 0.803], [1.296, 2.707, 5.635], [8.988, 2.312, 4.445], [8.414, 7.24, 5.438], [9.817, 10.008, 8.223], [10.189, 10.074, 5.254], [6.215, 5.169, 10.599], [6.571, 0.575, 2.942], [6.645, 4.655, 6.299], [4.709, 7.711, 5.726], [8.512, 2.219, 10.691], [9.069, 5.965, 8.763], [3.476, 2.633, 10.369], [9.09, 9.171, 2.435]], "La": [[2.238, 8.247, 3.295], [9.82, 5.687, 2.197], [5.647, 4.216, 3.012], [6.739, 10.221, 6.856], [2.79, 10.419, 7.798]], "O": [[4.025, 3.179, 8.489], [2.287, 7.612, 10.098], [8.6, 0.2, 3.831], [10.427, 7.651, 5.668], [9.912, 1.084, 9.317], [4.548, 9.266, 6.878], [2.971, 10.528, 3.758], [10.071, 3.393, 5.843], [9.125, 0.76, 6.783], [2.353, 4.394, 10.017], [9.903, 3.402, 3.059], [4.437, 6.06, 10.003], [7.26, 2.452, 3.374], [5.147, 3.642, 5.278], [2.799, 1.463, 6.133], [7.451, 0.778, 0.928], [3.924, 7.759, 1.357], [4.743, 7.937, 3.738], [9.422, 8.091, 9.064], [3.402, 5.515, 2.743], [10.55, 5.612, 7.439], [2.218, 1.883, 1.315], [4.392, 9.751, 9.716], [2.194, 4.53, 5.428], [2.282, 1.25, 9.501], [5.025, 10.53, 1.613], [4.991, 5.987, 6.759], [10.395, 2.08, 0.915], [6.177, 4.321, 8.561], [8.794, 9.104, 6.536], [1.274, 4.54, 1.732], [0.849, 9.672, 9.359], [1.808, 2.93, 3.63], [8.031, 6.002, 7.04], [4.709, 3.926, 0.742], [10.322, 9.826, 0.885], [5.232, 1.543, 10.028], [7.48, 9.825, 9.273], [0.119, 1.246, 4.731], [0.818, 5.982, 3.949], [0.657, 10.08, 6.869], [7.252, 5.481, 4.614], [4.656, 1.878, 3.122], [2.189, 5.704, 7.798], [8.984, 7.766, 0.863], [2.394, 10.017, 1.049], [7.576, 2.098, 8.873], [2.641, 7.6, 5.593], [8.89, 7.447, 3.478], [9.44, 3.975, 9.178], [0.11, 9.336, 3.511], [5.416, 1.475, 7.139], [6.347, 8.668, 0.419], [7.744, 2.988, 6.254], [1.082, 7.134, 1.538], [6.27, 6.24, 1.711], [7.022, 9.218, 2.745], [0.033, 5.984, 10.052], [7.378, 6.584, 9.726], [7.64, 3.912, 0.655], [0.814, 3.044, 7.805], [6.664, 8.142, 5.652], [5.862, 0.273, 4.798]], "Ti": [[3.413, 0.629, 2.313], [5.7, 7.942, 2.143], [5.955, 10.434, 10.504], [0.889, 4.627, 8.732]]}}, "run_times": ["melt and quench on the learned potential PET-MAD-S 1.6 (with VASP's single points, to correct its pressure), 6 runs (97 to 100 atoms): 6,806 to 8,189 s each on 4 vCPUs (AMD EPYC).", "r²SCAN+rVV10 relaxation in VASP, 6 runs (97 to 100 atoms): 324 to 3,213 s each on 16 vCPUs (AMD EPYC, Intel Xeon).", "r²SCAN response to a field in VASP, 4 runs (97 to 100 atoms): 2,064 to 2,753 s each on 16 vCPUs (AMD EPYC).", "r²SCAN+rVV10 force constants in VASP, 4 runs (97 to 100 atoms): 929 to 1,442 s each on 16 vCPUs (AMD EPYC).", "r²SCAN+rVV10 elastic constants in VASP, 6 runs (97 to 100 atoms): 1,057 to 3,816 s each on 16 vCPUs (AMD EPYC, Intel Xeon).", "HSE06 levels in VASP, 4 runs (97 to 100 atoms): 220 to 469 s each on 16 vCPUs (AMD EPYC, Intel Xeon).", "r²SCAN optical spectrum in VASP, 4 runs (97 to 100 atoms): 1,136 to 1,604 s each on 16 vCPUs (AMD EPYC)."]}